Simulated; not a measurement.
{"formula": "KNaLaNbO5", "space_group": "P4/nmm", "property": "point defect", "of": {"defect": "Ti on Nb's site"}, "method": {"name": "DD-RSH-CAM supercell at one k-point, with the atoms held where r²SCAN left them after a search in PBEsol, and corrected for its size", "program": "Our DFT code for the hybrid's energies, with VASP 6.6.1 for the search and the defect's orbitals, our DFT code for the band gap and the permittivities, and pydefect 0.10.1 for the correction", "known_error": "Four deep acceptors' levels were 0.4 to 1.2 eV deeper than measured. Those checks against measurement, and any on this hybrid's levels in the notes, took its energies from VASP, and weren't repeated with our DFT code's, which are used here."}, "notes": ["Charges from +3 to −1 were calculated, in a supercell of 72 atoms whose images lie 11.6 Å apart. There, at one mean-value k-point, away from Γ, VASP relaxed 20 defect structures with PBEsol, and then, with r²SCAN, the best at each charge that the defect held. A relaxation stops, often at its first step in the second functional, once it is predicted to gain under 4 meV more in the first or 8 meV in the second, and that gain is counted. One that runs out of steps may have up to 50 meV left. The size correction (after Kumagai and Oba) uses a static permittivity of 13.7 to 13.9 by axis.", "Where Ti has a partly filled d or f shell, its levels are less sure, since its structures and spins come from semilocal functionals, and a hybrid too can misplace such a shell. Much of the conduction-band bottom lies on La, whose 4f levels r²SCAN misplaces, so the defect's levels are less sure than usual.", "This Ti has no valence electron left to give once the defect's charge is −1, so at +1 the further holes are on the host's atoms. Only the nearest neighbours are listed, so longer bonds may be left out.", "The remaining notes are on the crystal's structure and ground state.", "In a wide-gap oxide of Ti, V, Nb, Ta, Mo or W, the gap in r²SCAN is typically 0 to 15% below the measured edge of absorption, by our tests."], "caution": "Some of these results are doubtful; see the notes after them.", "values": {"host_band_gap_eV": 6.76, "stable_charges": [1, 0, -1], "further_charges_may_be_stable": true, "transition_levels": [{"charges": "+1/0", "above_valence_band_eV": 2.57, "below_conduction_band_eV": 4.2}, {"charges": "0/-1", "above_valence_band_eV": 2.61, "below_conduction_band_eV": 4.15}]}, "structure": {"origin_choice": 2, "cell": {"a": 5.796, "c": 8.271}, "sites": [["K", "2a", 0.75, 0.25, 0], ["Na", "2c", 0.25, 0.25, 0.2413], ["La", "2b", 0.75, 0.25, 0.5], ["Nb", "2c", 0.25, 0.25, 0.747], ["O", "2c", 0.25, 0.25, 0.9686], ["O", "8j", 0.0216, 0.0216, 0.6762]], "relaxed_in": "r²SCAN", "starting_structure": "a measured one from the Crystallography Open Database"}, "ground_state": {"method": "r²SCAN", "program": "our DFT code", "energy_above_hull_meV_per_atom": 0, "magnetic_order": "none"}, "notes_on_the_results": {"notes": ["VASP then ran DD-RSH-CAM on four of the defect's structures and on the perfect cell, with the atoms held. Those are the states that were stable in r²SCAN or might become so, with any other spin that lay lowest in PBEsol but that neither of the two could hold, and the hybrid hasn't tested any other charge. The valence-band top is the perfect cell's highest level, moved by r²SCAN's step from its k-point to the true top, and the gap of 6.8 eV is DD-RSH-CAM's by our DFT code. DD-RSH-CAM's share of exact exchange falls from 100% at short range to 30% at long range, which is the inverse of the crystal's electronic permittivity, and is half way between at 0.4 Å. Where a band edge is made of d levels whose shell isn't full, DD-RSH-CAM's gap can be far too wide: by 1 to 3 eV in the monoxides from MnO to NiO (Liu et al., 2020, J. Phys.: Condens. Matter 32, 015502). In our tests it is 0.7 eV too wide in TiO₂, whose shell is empty, and in LiCoO₂, whose cobalt has no moment, it is 6.5 eV where HSE06 gives 4.2. Our DFT code then ran each of VASP's DD-RSH-CAM supercells again, with its own PAW files, starting from VASP's spins, and sought no other spin. The hybrid's energies and forces, the potentials for its size corrections and the perfect cell's levels are all our DFT code's. VASP's runs give only the shapes and heights of the defect's orbitals, which decide whether a state counts, and the atoms' shares of the spin.", "A charge of +2 isn't counted, since in r²SCAN the last carrier at +2 lies on the host, and is repelled by the defect.", "As the Fermi level rises through the gap, the defect's charge seems to go from +2 to +1, then 0, then −1. (+2/+1) isn't settled, and came out 1.76 eV above the valence-band top and 5.00 eV below the conduction-band bottom. (+1/0) lies 2.57 eV above the valence-band top and 4.20 eV below the conduction-band bottom. (0/−1) lies 2.61 eV above the valence-band top and 4.15 eV below the conduction-band bottom.", "Counting from the valence-band top, the study from r²SCAN's energies, in HSE06's gap of 5.1 eV, has (+2/+1) at 0.60 eV; (+1/0) at 0.86 eV; (0/−1) at 1.29 eV. That puts (+2/+1) 4.46 eV, (+1/0) 4.20 eV and (0/−1) 3.78 eV below HSE06's conduction-band bottom. Not all of that study's levels are settled. That study's figures are by VASP.", "At a charge of −1, it has 5 O at 1.79 to 1.98 Å, where Nb had 5 O at 1.83 to 1.96 Å. At a charge of 0, with one unpaired electron and 88% of the atoms' spin on two O, it has 5 O at 1.77 to 1.99 Å, where Nb had 5 O at 1.83 to 1.96 Å. At a charge of +1, it has 5 O at 1.80 to 2.01 Å, where Nb had 5 O at 1.83 to 1.96 Å, and one O atom has moved 1.6 Å off its site, and two O have formed a bond of 1.52 Å. At a charge of +2, with one unpaired electron and 95% of the atoms' spin on two O, it has 5 O at 1.79 to 2.11 Å, where Nb had 5 O at 1.83 to 1.96 Å, and lies 0.3 Å off the site, and one O atom has moved 2.8 Å off its site, and two O have formed a bond of 1.38 Å.", "At a charge of +2, DD-RSH-CAM leaves a force of 4.2 eV/Å, net of any in the perfect cell, on an atom, so that state might gain up to some tenths of an eV by relaxing.", "The charge 0 is stable by only 0.02 eV, which is within this method's error, so it may not be stable at all. In the study in r²SCAN, the last hole at a charge of +1 is bound hardly more deeply, if at all, than one that traps itself in the perfect crystal, which gains 0.96 eV with its self-interaction avoided. So it may belong or pass to the host, and that charge may not be stable."]}, "run_times": {"this_property": ["Our DFT code, r²SCAN DFPT permittivity and Born charges with their ground state (18 atoms, 36 k-points, further k-points of its own for the field's response): 12 s on 16 vCPUs (AMD EPYC).", "Our DFT code, RPA@r²SCAN dielectric matrix at one q-point with its ground state (18 atoms, 2 k-points, 1,159 empty bands, 150 eV screening cutoff): 23 s on 16 vCPUs (AMD EPYC).", "Our DFT code, DD-RSH-CAM single point (18 atoms, 32 k-points): 48 s on 16 vCPUs (AMD EPYC).", "Our DFT code, r²SCAN single point (18 atoms, 36 k-points): 7 s on 4 vCPUs (Intel Xeon 6975P-C).", "Our DFT code, HSE06 single point (18 atoms, 32 k-points): 42 s on 16 vCPUs (AMD EPYC).", "Our DFT code, r²SCAN single point with band energies (18 atoms, 64 k-points, bands at 4 k-points): 12 s on 4 vCPUs (AMD EPYC).", "Our DFT code, r²SCAN DFPT Γ-point phonons, permittivity and Born charges with their ground state (18 atoms, 36 k-points, further k-points of its own for the field's response): 37 s on 16 vCPUs (AMD EPYC).", "pydefect, finite-size charge corrections, 26 runs: 2 to 3 s each on 4 vCPUs, summing to 57 s.", "Our DFT code, DD-RSH-CAM single point of a supercell, 5 runs (72 atoms, 1 k-point): from 4.2 min to 11 min (spin-polarised) on 4 vCPUs (Intel Xeon), summing to 33 min.", "Its runs, timed or not, include those on the perfect crystal, and the semilocal search for the defect's structures."]}}